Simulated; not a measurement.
{"material": "amorphous SiO₂/largely crystalline HfO₂ with an oxide layer of 75% Be and 25% Ti", "family": "dipole layers between amorphous silica and largely crystalline hafnia", "design": {"dopant": "Ti", "codopant": "Be", "share": 75}, "added_cations_1e14_per_cm2": {"Be": 5.44, "Ti": 1.81}, "method": "Learned potentials made this structure. NEP89 quenched the two films, and PET-MAD relaxed them, and then, with every mass set to 25 u, melted the middle of the stack at 5000 K, held it at 3200 K for 4.5 ps, cooled it to 1400 K in 9 ps and then to 100 K, and relaxed it. r²SCAN at 500 eV (PAW, Γ point, dipole correction) then relaxed it for up to 12 steps, towards 0.12 eV/Å. Atoms tagged 0 stayed where the potentials put them, and those tagged 2 moved as one body. The undoped stacks' and crystalline oxides' values were calculated beforehand in the DFT code, with the same PAW files. A threshold shift is the vacuum step of a blank, which is the same stack with a layer of HfO₂, less this stack's.", "check_against_measurements": "This method missed its check: for six elements, differences between mean shifts were 0.32 V off, where 0.25 was allowed and predicting no change gives 0.44. That supports a large change's direction, and not its size. The other quantities are unchecked. No measured shift was compared for Be. Measured with Ti alone, in other stacks: about +0.25 V for 1 nm of its oxide (Maeng et al., Applied Physics Letters 96, 082905, 2010).", "limits": "There is no silicon channel, gate metal or fixed charge, and the layer was put at the interface by hand. The potentials have no explicit long-range electrostatics. PET-MAD's energies favour large dipoles more than r²SCAN's do, so it probably exaggerates differences between layers. The slab's free faces can set its gap. The melt's height is fixed by an assumed volume for each oxide, which the added thickness mostly repeats.", "note": "This is one small glass. Its step scatters from glass to glass by 0.6 to 1.2 V, depending on the layer, so only the mean of many is a prediction. A state's shares are as the DFT code divides it among the atoms, and another division would give other shares.", "zero_of_the_shifts": "The blank only adds HfO₂ to HfO₂, which should shift nothing, yet its vacuum step lies 0.26 ± 0.05 V from that of the stack with no layer, for an unknown cause. So the zero of these shifts is unsure by about that much, and those from the blank were mostly more negative than the measured ones.", "threshold_shift_of_all_cells_V": {"mean": 0.125, "standard_error": 0.074, "cells": 128, "mean_from_the_stack_with_no_layer": 0.389}, "r2SCAN": {"vacuum_step_hafnia_less_silica_eV": -2.263, "slab_gap_eV": 2.683, "highest_filled_state_shares": {"O": 0.94, "Si": 0.04, "Hf": 0.0, "Ti": 0.0, "Be": 0.02}, "lowest_empty_state_shares": {"O": 0.2, "Si": 0.0, "Hf": 0.04, "Ti": 0.76, "Be": 0.0}, "threshold_shift_V": 0.996, "largest_force_left_eV_per_angstrom": 0.086, "dopants": {"Be": {"effective_coordination_number": 3.06, "oxygen_bond_angstrom": 1.549, "share_of_its_oxygens_on_Si": 0.67, "share_of_its_oxygens_on_Hf": 0.44}, "Ti": {"effective_coordination_number": 4.38, "oxygen_bond_angstrom": 1.896, "share_of_its_oxygens_on_Si": 0.1, "share_of_its_oxygens_on_Hf": 0.9}}, "Si_O_Si_bridges": 39, "oxygens_on_one_Si": 18, "O_O_bonds": 0}, "structure_from_the_learned_potentials": {"cell_angstrom": [10.5, 10.5, 28.0], "elements": "O O Si O O O O O O Si Si O Si Si Si O O O Si O O O Si O O O Si Si O O Si O O O Si O Si O O Si O O O O O Si O Si O Si Si O O Si Si Si O O O O O Si O O O O Si Si O O O O Hf O O Hf Hf O O Hf O O O Hf O O O O O O O O O Hf O O O Hf Hf O O Hf O Hf O O Hf O Hf O Hf O O O Hf O Hf Hf O O O O O Hf Hf O Hf Hf Hf Hf O O O O O O Hf O O O O Hf O O Ti O O O O O Be Be O Be Be O Be Ti O O Be O", "tags": "011110111000001011111011111000010110111000100010011000110110111011010101211221211111222112112222112221111222212121111222221121121111112211222222111111111111111111", "positions_angstrom": [[4.499, 5.243, 8.072], [2.185, 2.616, 9.504], [5.313, 5.434, 13.624], [4.13, 9.186, 17.598], [0.944, 0.395, 13.915], [5.368, 9.921, 7.902], [5.896, 7.668, 16.113], [9.381, 0.386, 10.362], [10.302, 6.044, 10.333], [0.792, 3.009, 8.723], [7.914, 2.068, 6.448], [8.447, 5.785, 8.582], [2.76, 0.124, 5.708], [0.438, 2.083, 5.938], [8.768, 6.573, 10.008], [2.792, 8.955, 5.294], [1.593, 4.237, 11.302], [8.929, 8.258, 10.103], [1.288, 5.893, 10.922], [7.614, 6.26, 11.042], [9.682, 9.405, 12.495], [0.823, 3.657, 5.553], [3.205, 9.654, 11.247], [6.029, 1.066, 9.91], [7.281, 9.902, 11.554], [8.171, 2.486, 11.498], [4.587, 2.413, 13.082], [3.788, 9.513, 8.095], [1.086, 4.467, 8.004], [6.609, 2.054, 5.443], [2.963, 7.455, 6.125], [5.183, 6.899, 9.9], [4.731, 3.863, 5.818], [5.238, 6.246, 12.296], [4.074, 5.845, 9.523], [4.02, 1.155, 5.289], [2.938, 3.401, 10.685], [1.356, 3.289, 13.85], [1.97, 0.131, 11.426], [8.201, 5.135, 7.125], [9.337, 1.757, 5.695], [6.716, 5.608, 6.556], [0.232, 2.035, 11.922], [8.079, 3.522, 7.152], [2.84, 0.066, 7.327], [6.01, 0.874, 8.318], [4.114, 4.41, 10.36], [5.057, 2.26, 5.976], [9.622, 5.495, 6.354], [9.497, 1.942, 10.828], [6.02, 0.387, 11.372], [3.342, 8.028, 7.602], [1.396, 0.926, 5.248], [5.08, 5.308, 6.543], [10.403, 9.605, 13.946], [7.094, 6.612, 15.721], [7.493, 1.018, 7.639], [9.343, 10.003, 15.125], [3.055, 8.418, 12.271], [1.676, 6.366, 6.142], [2.485, 6.276, 9.884], [4.734, 8.803, 16.099], [9.97, 2.916, 9.619], [4.261, 6.503, 5.745], [3.425, 9.457, 9.661], [8.49, 7.479, 15.737], [0.707, 5.04, 6.492], [8.829, 9.536, 11.097], [0.707, 1.94, 7.52], [3.507, 2.472, 11.874], [5.08, 1.998, 7.589], [4.633, 10.252, 11.763], [9.059, 4.752, 21.213], [5.747, 0.048, 19.11], [0.355, 10.249, 17.243], [3.807, 2.165, 22.319], [7.307, 2.166, 22.321], [6.687, 5.806, 14.417], [5.556, 6.114, 22.694], [2.047, 9.039, 17.229], [5.586, 7.513, 18.906], [8.826, 7.619, 18.549], [8.894, 5.014, 19.052], [10.352, 6.297, 15.465], [0.303, 8.888, 20.937], [9.06, 3.31, 22.743], [3.807, 8.888, 20.934], [2.807, 3.659, 16.184], [3.229, 8.337, 15.522], [3.811, 6.166, 20.735], [9.26, 2.368, 18.718], [5.236, 4.968, 19.101], [7.302, 8.886, 20.936], [9.052, 10.0, 21.22], [7.305, 6.168, 20.735], [9.053, 0.866, 22.693], [2.086, 4.998, 19.147], [0.554, 6.386, 18.675], [5.555, 10.004, 21.223], [7.312, 3.638, 20.927], [2.056, 3.307, 22.737], [0.408, 1.239, 18.653], [7.717, 10.483, 16.898], [7.259, 6.429, 18.76], [7.281, 5.513, 16.961], [0.308, 6.168, 20.734], [5.56, 4.754, 21.212], [5.556, 0.869, 22.7], [0.304, 7.411, 22.323], [9.012, 10.286, 19.054], [3.806, 7.412, 22.323], [5.187, 10.128, 15.342], [9.051, 8.556, 22.748], [4.851, 2.329, 18.051], [8.965, 3.978, 17.175], [0.198, 5.165, 17.197], [9.161, 9.081, 17.179], [0.306, 2.164, 22.317], [2.055, 6.112, 22.69], [3.81, 3.636, 20.925], [2.056, 0.865, 22.69], [0.303, 0.917, 20.734], [0.64, 8.205, 14.358], [7.457, 1.12, 18.558], [7.302, 7.412, 22.324], [2.087, 10.195, 19.058], [1.705, 2.184, 15.333], [2.055, 9.999, 21.218], [2.522, 7.272, 13.752], [3.509, 3.808, 18.085], [2.147, 2.258, 18.529], [7.63, 2.439, 16.841], [2.273, 7.533, 18.646], [0.382, 7.735, 17.0], [3.813, 0.917, 20.736], [2.055, 8.555, 22.746], [3.912, 0.661, 18.518], [3.76, 5.727, 17.178], [7.303, 0.918, 20.737], [0.308, 3.637, 20.923], [5.552, 8.559, 22.752], [2.059, 4.751, 21.212], [9.056, 6.114, 22.692], [5.558, 3.312, 22.738], [8.625, 1.297, 15.641], [5.986, 1.626, 12.532], [9.194, 4.747, 15.3], [3.789, 1.713, 14.304], [1.727, 5.934, 15.172], [1.32, 6.421, 12.421], [6.106, 6.53, 11.074], [0.903, 3.33, 12.456], [8.097, 1.876, 14.128], [7.489, 2.222, 12.786], [3.066, 5.265, 15.721], [3.974, 5.841, 14.461], [4.064, 0.619, 15.345], [4.062, 6.604, 18.8], [10.3, 2.21, 16.246], [2.889, 0.598, 16.429], [1.124, 0.816, 12.397], [5.274, 3.801, 13.496]]}, "structure_after_r2SCAN": {"cell_angstrom": [10.5, 10.5, 28.0], "elements": "O O Si O O O O O O Si Si O Si Si Si O O O Si O O O Si O O O Si Si O O Si O O O Si O Si O O Si O O O O O Si O Si O Si Si O O Si Si Si O O O O O Si O O O O Si Si O O O O Hf O O Hf Hf O O Hf O O O Hf O O O O O O O O O Hf O O O Hf Hf O O Hf O Hf O O Hf O Hf O Hf O O O Hf O Hf Hf O O O O O Hf Hf O Hf Hf Hf Hf O O O O O O Hf O O O O Hf O O Ti O O O O O Be Be O Be Be O Be Ti O O Be O", "tags": "011110111000001011111011111000010110111000100010011000110110111011010101211221211111222112112222112221111222212121111222221121121111112211222222111111111111111111", "positions_angstrom": [[4.499, 5.243, 8.072], [2.199, 2.607, 9.49], [5.359, 5.348, 13.661], [4.174, 9.163, 17.63], [0.984, 0.347, 13.954], [5.368, 9.921, 7.902], [5.94, 7.631, 16.16], [9.498, 0.325, 10.357], [10.352, 5.973, 10.35], [0.792, 3.009, 8.723], [7.914, 2.068, 6.448], [8.447, 5.785, 8.582], [2.76, 0.124, 5.708], [0.438, 2.083, 5.938], [8.822, 6.518, 10.02], [2.792, 8.955, 5.294], [1.662, 4.19, 11.331], [9.012, 8.197, 10.137], [1.336, 5.838, 10.953], [7.684, 6.186, 11.071], [9.741, 9.375, 12.52], [0.823, 3.657, 5.553], [3.276, 9.576, 11.26], [6.042, 1.047, 9.916], [7.369, 9.876, 11.531], [8.237, 2.37, 11.531], [4.628, 2.34, 13.078], [3.788, 9.513, 8.095], [1.086, 4.467, 8.004], [6.609, 2.054, 5.443], [2.963, 7.455, 6.125], [5.243, 6.834, 9.945], [4.731, 3.863, 5.818], [5.324, 6.156, 12.334], [4.121, 5.804, 9.545], [4.02, 1.155, 5.289], [2.984, 3.351, 10.673], [1.392, 3.233, 13.877], [2.072, 0.072, 11.505], [8.201, 5.135, 7.125], [9.337, 1.757, 5.695], [6.716, 5.608, 6.556], [0.316, 1.978, 11.93], [8.079, 3.522, 7.152], [2.84, 0.066, 7.327], [6.01, 0.874, 8.318], [4.167, 4.352, 10.351], [5.057, 2.26, 5.976], [9.622, 5.495, 6.354], [9.573, 1.878, 10.844], [6.082, 0.326, 11.357], [3.342, 8.028, 7.602], [1.396, 0.926, 5.248], [5.08, 5.308, 6.543], [10.446, 9.561, 13.978], [7.126, 6.56, 15.771], [7.493, 1.018, 7.639], [9.382, 9.945, 15.159], [3.11, 8.323, 12.272], [1.676, 6.366, 6.142], [2.538, 6.237, 9.932], [4.774, 8.765, 16.131], [9.995, 2.896, 9.652], [4.261, 6.503, 5.745], [3.435, 9.427, 9.663], [8.525, 7.418, 15.792], [0.707, 5.04, 6.492], [8.914, 9.495, 11.099], [0.707, 1.94, 7.52], [3.567, 2.415, 11.855], [5.08, 1.998, 7.589], [4.733, 10.116, 11.751], [9.096, 4.746, 21.263], [5.78, 0.032, 19.161], [0.4, 10.208, 17.282], [3.845, 2.159, 22.369], [7.345, 2.16, 22.371], [6.708, 5.725, 14.493], [5.594, 6.108, 22.744], [2.088, 9.006, 17.248], [5.635, 7.489, 18.955], [8.879, 7.591, 18.598], [8.909, 4.98, 19.108], [10.402, 6.253, 15.504], [0.341, 8.882, 20.987], [9.098, 3.304, 22.793], [3.844, 8.882, 20.984], [2.849, 3.623, 16.218], [3.273, 8.286, 15.558], [3.849, 6.16, 20.785], [9.297, 2.331, 18.766], [5.268, 4.942, 19.157], [7.339, 8.88, 20.986], [9.089, 9.994, 21.27], [7.343, 6.162, 20.785], [9.09, 0.86, 22.743], [2.128, 4.973, 19.192], [0.605, 6.36, 18.716], [5.592, 9.998, 21.273], [7.349, 3.632, 20.977], [2.094, 3.301, 22.786], [0.444, 1.204, 18.691], [7.767, 10.441, 16.941], [7.316, 6.409, 18.808], [7.305, 5.474, 17.021], [0.345, 6.162, 20.784], [5.597, 4.748, 21.262], [5.593, 0.863, 22.75], [0.342, 7.405, 22.373], [9.059, 10.257, 19.101], [3.843, 7.406, 22.373], [5.219, 10.088, 15.369], [9.089, 8.55, 22.798], [4.879, 2.299, 18.08], [8.989, 3.948, 17.221], [0.218, 5.133, 17.261], [9.212, 9.041, 17.212], [0.343, 2.158, 22.367], [2.092, 6.106, 22.74], [3.847, 3.63, 20.975], [2.093, 0.859, 22.74], [0.341, 0.911, 20.784], [0.686, 8.161, 14.393], [7.5, 1.083, 18.593], [7.339, 7.406, 22.374], [2.123, 10.171, 19.1], [1.742, 2.142, 15.364], [2.092, 9.993, 21.268], [2.573, 7.211, 13.771], [3.543, 3.78, 18.119], [2.183, 2.23, 18.562], [7.671, 2.395, 16.877], [2.324, 7.503, 18.676], [0.431, 7.697, 17.04], [3.851, 0.911, 20.786], [2.093, 8.549, 22.796], [3.948, 0.634, 18.553], [3.808, 5.696, 17.215], [7.34, 0.912, 20.787], [0.345, 3.631, 20.973], [5.59, 8.553, 22.802], [2.097, 4.745, 21.262], [9.093, 6.108, 22.742], [5.596, 3.306, 22.788], [8.665, 1.257, 15.675], [6.025, 1.545, 12.541], [9.234, 4.701, 15.359], [3.814, 1.644, 14.293], [1.773, 5.892, 15.231], [1.352, 6.352, 12.465], [6.174, 6.439, 11.1], [0.987, 3.27, 12.465], [8.139, 1.84, 14.16], [7.527, 2.128, 12.803], [3.11, 5.215, 15.754], [4.009, 5.76, 14.481], [4.086, 0.57, 15.352], [4.113, 6.58, 18.836], [10.34, 2.159, 16.292], [2.921, 0.556, 16.443], [1.194, 0.76, 12.438], [5.324, 3.716, 13.524]]}, "run_times": ["melt and quench of 2 cells with the learned potential PET-MAD, 64 runs (162 atoms): 3,351 to 7,059 s each on 4 vCPUs (AMD EPYC).", "r²SCAN relaxation, 128 runs (162 atoms): 124 to 1,234 s each on 16 vCPUs (AMD EPYC, Intel Xeon).", "HSE06 single point, 4 runs (162 atoms): 381 to 1,154 s each on 16 vCPUs (AMD EPYC, Intel Xeon)."]}